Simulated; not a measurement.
{"formula": "AgNbMoO6", "space_group": "P-31c", "property": "orbital make-up of the electronic states", "method": {"name": "r²SCAN, with Löwdin's projections of the states", "program": "our DFT code", "known_error": "In our tests on 61 crystals, our DFT code and VASP agreed within 0.05 eV on a centre and 1 point on a share nine times in ten, but another choice of orbitals often changes a share by 10 to 60% of itself, and typically moves a centre by 0.1 eV, or by 0.3 for an early metal's d and 0.7 for a metal's p."}, "notes": ["Our DFT code projects the states on free atoms' orbitals, made orthogonal by Löwdin's method, and our own script averages over energy, so counts and shares are approximate.", "A shell's centre is the mean energy of the middle 80% of its filled states, over all its element's atoms, and its marks are the means around their 10% and 90% points. Its count includes its share of the bonds, so a formally empty shell has one too.", "What a shell has below the lowest energy that is counted, as in the 2s bands of N, O and F, is left out, so its count can be short.", "Energies are from the valence-band top, and states are counted down to −12 eV. A shell may have gaps between its marks, so its centre is a mean and needn't be a level. Weight in a distant band can pull a mark far out, and the centre too.", "The shares of the highest filled and the lowest empty state are means over any states that are degenerate with them. Those within 0.3 eV can differ, since a flatter band nearby can outweigh that state.", "The rest of the states lies in shells that aren't named, such as most elements' outer s, or in no orbital, as between the atoms. Most metals' empty p shells aren't projected on, so their neighbours' counts and shares take in part of that weight.", "The remaining notes are on the crystal's structure and ground state.", "r²SCAN puts Cu's and Ag's filled d levels too high, so such a compound's gap is typically 0.8 to 1.5 eV too narrow, and can close."], "values": {"filled_shells": {"Ag 4d": {"electrons_per_atom": 9.8, "centre_eV": -1.57, "lower_mark_eV": -3.5, "upper_mark_eV": -0.5}, "Nb 4d": {"electrons_per_atom": 2.5, "centre_eV": -5.11, "lower_mark_eV": -6.5, "upper_mark_eV": -2.4}, "Mo 4d": {"electrons_per_atom": 3.3, "centre_eV": -5.61, "lower_mark_eV": -6.5, "upper_mark_eV": -2.6}, "O 2p": {"electrons_per_atom": 4.8, "centre_eV": -3.82, "lower_mark_eV": -6.2, "upper_mark_eV": -1.9}}, "shares_within_0.3_eV_of_the_valence_band_top_percent": {"Ag 4d": 56, "O 2p": 37, "Mo 4d": 2, "Nb 4d": 2, "the rest": 3}, "shares_within_0.3_eV_of_the_conduction_band_bottom_percent": {"Mo 4d": 62, "O 2p": 17, "Nb 4d": 15, "Ag 4d": 1, "the rest": 6}, "shares_of_the_highest_filled_state_percent": {"Ag 4d": 53, "O 2p": 42, "Nb 4d": 1, "Mo 4d": 1, "the rest": 2}, "shares_of_the_lowest_empty_state_percent": {"Mo 4d": 68, "Nb 4d": 15, "O 2p": 10, "the rest": 7}}, "structure": {"cell": {"a": 5.216, "c": 9.868}, "sites": [["Ag", "2b", 0, 0, 0], ["Nb", "2c", "1/3", "2/3", 0.25], ["Mo", "2d", "2/3", "1/3", 0.25], ["O", "12i", 0.0093, 0.3834, 0.6412]], "relaxed_in": "r²SCAN", "starting_structure": "a calculated one from the Alexandria database"}, "ground_state": {"method": "r²SCAN", "program": "our DFT code", "energy_above_hull_meV_per_atom": 87, "magnetic_order": "none"}, "run_times": {"this_property": ["Our DFT code, r²SCAN single point with density of states (18 atoms, 108 k-points, 864-point k-mesh for the density of states): 17 s on 16 vCPUs (AMD EPYC)."]}}